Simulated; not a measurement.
{"material": "amorphous In₃₈Al₂₉Sn₁₇Ga₁₆ oxide", "family": "amorphous oxide semiconductors", "design": {"base": "In", "second": "Sn", "second_percent": 17, "third": "Al", "third_percent": 29, "fourth": "Ga", "fourth_percent": 16}, "nominal_atomic_percent": {"Al": 11.22, "Ga": 6.19, "In": 14.7, "O": 61.32, "Sn": 6.58}, "method": "One cell of this glass, which learned potentials quenched from the melt and DFT then relaxed. One cell's values scatter about the glass's. Springs kept the hot anions from pairing. So fast a quench leaves more disorder than a real glass has, and the composition may really crystallise or unmix. VASP then calculated the cells in r²SCAN+rVV10 at one k-point, without spin. A cell counts as relaxed if no force is over 0.15 eV/Å. A learned potential proposes how the ions follow a strain or a field, and directions in which it slides are pinned. That can leave one cell's modulus a fifth too high. The moduli are Voigt's averages, an upper bound. Neighbours are counted within 1.32 times the cation's usual distance to its three nearest anions, and their means are over the cations. The mean bond length averages each kind of bond's median. The formation energy is from the elements' crystals and molecules, whose runs had their own cutoff and k-meshes, with no correction. The electrons' responses are plain r²SCAN's. The spectrum is of independent electrons on a finer mesh, with the empty bands raised by HSE06's shift. Tauc's line is fitted where α is 30,000 to 200,000 per cm, and no gap is given where it ends well below the cells' lowest transitions. The index is at 633 nm, from ε∞ in a finite field, with that spectrum's dispersion.", "check_against_measurements": {"summary": "Against measurements on dense films and bulk glasses of oxides and oxynitrides, this method's mean error, and its root-mean-square error in a change, were: density 1% low and 5% (45 cases); Young's modulus 18% low and 21% (29 cases); index 1% high and 3% (34 cases); dielectric constant κ 3% low and 37% (76 cases); Tauc gap 13% low and 23% (31 cases, and 1 with no value). Over amorphous materials of all sorts, they were 1% high and 2% for 50 bond lengths, and 1% high and 13% for 53 coordination numbers. No formation energy or thermal conductivity was compared.", "properties": {"density": {"bar": "met", "least_change_taken_as_resolved": "12%"}, "Young's modulus": {"bar": "missed, with an error in a change of 21% (23% among films), against a bar of 11% and 64% for predicting no change", "least_change_taken_as_resolved": "26%"}, "refractive index": {"bar": "missed, with an error in a change of 4.1% among films, against a bar of 3.5% and 19% for predicting no change", "least_change_taken_as_resolved": "7%"}, "dielectric constant κ": {"bar": "missed, with an error in a change of 37% (45% among films), against a bar of 15% and 90% for predicting no change", "least_change_taken_as_resolved": "57%"}, "mean bond length": {"bar": "missed, with an error in a change of 2.7% among films, against a bar of 2% and 22% for predicting no change", "least_change_taken_as_resolved": "4%"}, "mean coordination number": {"bar": "missed, with an error in a change of 13% (15% among films), against a bar of 10% and 69% for predicting no change", "least_change_taken_as_resolved": "17%"}}}, "atoms_in_the_cell": {"Al": 11, "Ga": 6, "In": 15, "O": 60, "Sn": 6}, "density_g_per_cm3": 5.733, "youngs_modulus_gpa": 131.482, "mean_coordination": 5.395, "mean_bond_length_angstrom": 2.02, "formation_energy_ev_per_atom": -2.2, "static_dielectric_constant": 13.737, "refractive_index": 1.957, "bulk_modulus_gpa": 123.837, "shear_modulus_gpa": 49.689, "electronic_dielectric_constant": 3.686, "hse06_gap_between_levels_at_gamma_ev": 2.886, "failures": [], "structure_from_the_learned_potential": {"cubic_cell_side_angstrom": 10.601, "positions_angstrom": {"Al": [[8.283, 0.828, 1.615], [5.727, 4.363, 7.637], [8.654, 5.953, 3.341], [6.09, 9.656, 1.096], [8.867, 8.007, 5.73], [8.436, 8.344, 1.279], [8.686, 0.078, 9.437], [4.684, 4.586, 5.057], [3.634, 1.16, 0.241], [10.394, 10.306, 3.499], [3.585, 3.008, 2.785]], "Ga": [[3.068, 6.296, 3.052], [1.168, 4.361, 2.952], [8.997, 7.985, 8.68], [3.648, 7.832, 0.298], [3.755, 4.356, 0.181], [7.487, 10.068, 4.206]], "In": [[5.137, 1.275, 5.14], [0.07, 10.427, 6.768], [6.285, 8.411, 7.397], [7.272, 1.498, 7.204], [1.199, 8.063, 8.541], [8.174, 5.122, 6.55], [0.645, 9.882, 0.669], [3.375, 9.985, 2.912], [0.768, 5.729, 5.693], [1.913, 2.212, 5.066], [7.795, 3.089, 10.036], [6.29, 6.402, 10.309], [10.243, 3.129, 7.79], [3.679, 6.326, 7.985], [9.203, 2.577, 4.387]], "O": [[9.607, 9.465, 1.992], [3.107, 3.805, 4.444], [5.33, 3.5, 3.591], [10.181, 8.416, 6.938], [4.444, 10.435, 1.11], [5.759, 6.237, 8.284], [1.868, 0.925, 0.311], [8.506, 4.183, 3.252], [2.961, 4.759, 2.033], [9.909, 3.638, 9.793], [9.389, 1.132, 3.01], [7.077, 8.394, 5.122], [4.722, 3.851, 9.135], [10.139, 5.094, 7.167], [1.942, 6.807, 7.041], [10.388, 6.709, 9.333], [1.629, 2.605, 2.43], [1.551, 2.819, 7.134], [5.356, 5.093, 1.038], [7.729, 10.046, 0.382], [6.216, 4.98, 5.934], [9.576, 1.056, 7.981], [0.182, 4.463, 1.374], [6.88, 6.009, 3.302], [7.807, 4.929, 0.502], [3.724, 7.777, 2.191], [7.254, 1.059, 5.106], [9.258, 9.471, 4.675], [5.622, 10.436, 6.849], [3.342, 1.238, 6.371], [8.04, 7.163, 7.182], [1.819, 9.899, 7.725], [1.372, 6.116, 3.722], [8.67, 2.967, 6.303], [4.348, 6.271, 4.392], [2.23, 3.44, 9.863], [7.385, 4.142, 8.304], [7.341, 2.4, 1.357], [0.448, 0.744, 4.967], [10.081, 9.408, 9.555], [5.381, 8.339, 10.515], [7.335, 1.295, 9.224], [3.412, 6.172, 10.075], [9.289, 6.8, 1.928], [6.881, 0.086, 2.599], [5.488, 2.617, 6.874], [3.634, 1.352, 3.683], [3.91, 4.573, 6.83], [4.828, 9.334, 4.197], [8.152, 7.422, 10.312], [3.905, 1.089, 9.076], [9.302, 6.488, 4.882], [1.362, 9.874, 2.752], [6.798, 8.258, 2.068], [4.233, 8.388, 7.833], [7.886, 9.481, 8.243], [9.691, 1.183, 0.344], [0.376, 3.773, 4.594], [4.112, 2.622, 1.094], [2.096, 8.615, 10.377]], "Sn": [[3.751, 10.297, 7.617], [3.359, 2.825, 8.025], [5.732, 7.609, 3.69], [9.66, 5.658, 0.221], [0.734, 2.619, 0.484], [6.689, 4.123, 2.243]]}}, "structure_relaxed_by_dft": {"cubic_cell_side_angstrom": 10.598, "positions_angstrom": {"Al": [[8.274, 0.838, 1.611], [5.73, 4.342, 7.633], [8.658, 5.93, 3.334], [6.1, 9.65, 1.097], [8.859, 8.0, 5.726], [8.447, 8.326, 1.276], [8.698, 0.092, 9.454], [4.66, 4.594, 5.065], [3.632, 1.142, 0.242], [10.38, 10.29, 3.499], [3.553, 2.998, 2.783]], "Ga": [[3.048, 6.305, 3.034], [1.149, 4.357, 2.972], [9.021, 7.992, 8.668], [3.674, 7.843, 0.276], [3.747, 4.358, 0.194], [7.438, 10.038, 4.192]], "In": [[5.172, 1.401, 5.111], [0.043, 10.43, 6.778], [6.282, 8.407, 7.409], [7.289, 1.41, 7.207], [1.231, 8.082, 8.522], [8.161, 5.127, 6.536], [0.66, 9.871, 0.678], [3.388, 9.982, 2.926], [0.755, 5.731, 5.693], [1.897, 2.202, 5.077], [7.766, 3.103, 10.03], [6.313, 6.368, 10.28], [10.212, 3.146, 7.795], [3.676, 6.322, 7.975], [9.187, 2.542, 4.41]], "O": [[9.621, 9.44, 1.99], [3.09, 3.803, 4.442], [5.323, 3.476, 3.621], [10.182, 8.406, 6.934], [4.447, 10.414, 1.099], [5.738, 6.238, 8.27], [1.861, 0.93, 0.305], [8.502, 4.158, 3.264], [2.958, 4.749, 2.034], [9.891, 3.643, 9.803], [9.39, 1.126, 2.994], [7.068, 8.358, 5.121], [4.717, 3.835, 9.136], [10.127, 5.115, 7.177], [1.948, 6.801, 7.023], [10.437, 6.735, 9.364], [1.625, 2.596, 2.44], [1.512, 2.78, 7.15], [5.357, 5.085, 1.04], [7.743, 10.035, 0.382], [6.195, 5.001, 5.934], [9.564, 1.065, 7.999], [0.186, 4.464, 1.38], [6.88, 5.988, 3.293], [7.815, 4.929, 0.526], [3.739, 7.78, 2.177], [7.275, 1.052, 5.086], [9.24, 9.457, 4.669], [5.638, 10.428, 6.825], [3.383, 1.307, 6.379], [8.034, 7.168, 7.188], [1.839, 9.898, 7.637], [1.352, 6.134, 3.721], [8.642, 2.971, 6.32], [4.334, 6.262, 4.38], [2.208, 3.451, 9.861], [7.386, 4.223, 8.34], [7.323, 2.399, 1.358], [0.416, 0.746, 4.97], [10.1, 9.426, 9.542], [5.423, 8.327, 10.502], [7.327, 1.297, 9.241], [3.397, 6.172, 10.068], [9.294, 6.785, 1.928], [6.864, 0.095, 2.577], [5.58, 2.623, 6.873], [3.635, 1.35, 3.683], [3.902, 4.536, 6.833], [4.863, 9.327, 4.182], [8.171, 7.413, 10.3], [3.884, 1.087, 9.071], [9.287, 6.475, 4.88], [1.371, 9.87, 2.77], [6.813, 8.255, 2.077], [4.222, 8.403, 7.837], [7.894, 9.51, 8.226], [9.677, 1.184, 0.34], [0.361, 3.768, 4.614], [4.1, 2.607, 1.1], [2.136, 8.662, 10.345]], "Sn": [[3.769, 10.319, 7.583], [3.312, 2.836, 8.052], [5.73, 7.584, 3.684], [9.668, 5.648, 0.21], [0.719, 2.619, 0.492], [6.68, 4.114, 2.256]]}}, "run_times": ["melt and quench on the learned potential PET-MAD-S 1.6 (with VASP's single points, to correct its pressure), 6 runs (98 to 101 atoms): 2,648 to 4,648 s each on 16 vCPUs (AMD EPYC).", "r²SCAN+rVV10 relaxation in VASP, 6 runs (98 to 101 atoms): 680 to 4,063 s each on 16 vCPUs (AMD EPYC, Intel Xeon).", "r²SCAN response to a field in VASP, 4 runs (98 to 101 atoms): 2,141 to 3,274 s each on 16 vCPUs (AMD EPYC).", "r²SCAN+rVV10 force constants in VASP, 4 runs (98 to 101 atoms): 1,571 to 1,778 s each on 16 vCPUs (AMD EPYC).", "r²SCAN+rVV10 elastic constants in VASP, 6 runs (98 to 101 atoms): 1,661 to 3,698 s each on 16 vCPUs (AMD EPYC, Intel Xeon).", "HSE06 levels in VASP, 4 runs (98 to 101 atoms): 292 to 411 s each on 16 vCPUs (AMD EPYC, Intel Xeon).", "r²SCAN optical spectrum in VASP, 4 runs (98 to 101 atoms): 1,092 to 1,837 s each on 16 vCPUs (AMD EPYC, Intel Xeon)."]}